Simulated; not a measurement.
{"formula": "Cu3Co21O32", "space_group": "R3m", "property": "a calculation that gave no result", "of": {"calculation": "relaxation and ground state"}, "method": {"name": "r²SCAN+U (U = 2.3 eV on Co)", "program": "dft"}, "structure": {"cell": {"a": 5.761, "c": 56.385}, "sites": [["Cu", "3a", 0, 0, 0], ["Cu", "3a", 0, 0, 0.1874], ["Cu", "3a", 0, 0, 0.5002], ["Co", "3a", 0, 0, 0.0936], ["Co", "3a", 0, 0, 0.2496], ["Co", "3a", 0, 0, 0.3437], ["Co", "3a", 0, 0, 0.4376], ["Co", "3a", 0, 0, 0.5937], ["Co", "3a", 0, 0, 0.6873], ["Co", "3a", 0, 0, 0.7499], ["Co", "3a", 0, 0, 0.8437], ["Co", "3a", 0, 0, 0.9377], ["Co", "9b", 0.1667, 0.8333, 0.052], ["Co", "9b", 0.1666, 0.8334, 0.302], ["Co", "9b", 0.1667, 0.8333, 0.5521], ["Co", "9b", 0.1667, 0.8333, 0.802], ["O", "3a", 0, 0, 0.0348], ["O", "3a", 0, 0, 0.1526], ["O", "3a", 0, 0, 0.2843], ["O", "3a", 0, 0, 0.4029], ["O", "3a", 0, 0, 0.5349], ["O", "3a", 0, 0, 0.6528], ["O", "3a", 0, 0, 0.7845], ["O", "3a", 0, 0, 0.9031], ["O", "9b", 0.1478, 0.8522, 0.8658], ["O", "9b", 0.1487, 0.8513, 0.1155], ["O", "9b", 0.1489, 0.8511, 0.3657], ["O", "9b", 0.1487, 0.8513, 0.6156], ["O", "9b", 0.1844, 0.8156, 0.7385], ["O", "9b", 0.1846, 0.8154, 0.2385], ["O", "9b", 0.1854, 0.8146, 0.4883], ["O", "9b", 0.1855, 0.8145, 0.9882]], "relaxed_in": null, "starting_structure": "a calculated one from the Materials Project"}, "notes_on_the_results": {"notes": ["It was stopped before it finished."]}, "run_times": {"relaxation_and_ground_state": ["The learned potential PET-OMat, first guess at the structure, which DFT may not use (56 atoms): 13 s on 4 vCPUs (AMD EPYC).", "r²SCAN+U single point, with its SCF unconverged, 3 runs (56 atoms, 16 k-points, spin-polarised): 15 to 47 min each on 4 vCPUs, summing to 96 min.", "r²SCAN+U single point, with its SCF unconverged, 27 runs (56 atoms, spin-polarised): from 18 min (60 k-points, light settings) to 2.8 h (16 k-points) on 16 vCPUs, summing to 20 h.", "r²SCAN+U single point, with its SCF unconverged, 6 runs (112 atoms, spin-polarised, light settings): from 19 min (36 k-points) to 30 min (30 k-points) on 32 vCPUs, summing to 2.2 h.", "r²SCAN+U single point, 2 runs (56 atoms, spin-polarised): 16 min (16 k-points) and 23 min (60 k-points, light settings) on 16 vCPUs (Intel Xeon).", "r²SCAN+U single point, 23 runs (spin-polarised): from 16 min (56 atoms, 60 k-points, light settings) to 3.7 h (112 atoms, 30 k-points, light settings) on 32 vCPUs, summing to 24 h.", "r²SCAN+U single point, 2 runs (56 atoms, 16 k-points, spin-polarised): 12 to 18 min each on 4 vCPUs (Intel Xeon).", "r²SCAN+U single point, 13 runs (56 atoms): from 90 s (16 k-points, spin-polarised) to 35 min (180 k-points, spin-polarised) on 16 vCPUs, summing to 1.9 h.", "r²SCAN+U single point, 2 runs (56 atoms, 16 k-points, spin-polarised): 7 to 8 s each on one H100 GPU.", "r²SCAN+U search for the lowest filling of the orbitals, with its SCF unconverged (56 atoms, 16 k-points, spin-polarised, light settings): 33 min on 4 vCPUs (Intel Xeon Platinum 8488C).", "r²SCAN+U single point, unfinished (56 atoms, 16 k-points, spin-polarised): 5.0 h on 16 vCPUs (Intel Xeon).", "r²SCAN+U relaxation (56 atoms, 100 k-points, spin-polarised, 27 steps): 1.7 h on 16 vCPUs (AMD EPYC).", "r²SCAN+U relaxation (56 atoms, 84 k-points, spin-polarised, 29 steps): 73 s on one H100 GPU.", "r²SCAN+U search for the lowest filling of the orbitals (56 atoms, 9 k-points, spin-polarised, light settings): 2.2 min on one H100 GPU.", "Together these used 1304 vCPU-hours and 3.6 min of an H100."]}}